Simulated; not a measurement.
{"formula": "MnCoGa2", "space_group": "P4/mmm", "property": "surface energy and work function", "of": {"face": "(1 0 0)", "termination": "half a plane of Ga, with MnCo at 1.40 Å beneath it as cut"}, "method": {"name": "r²SCAN on a slab", "program": "dft", "known_error": "In our r²SCAN tests on four faces of Fe and Ni, work functions were 0.25 to 1.0 eV too low, and Fe's mean surface energy matched measurement; other magnets' are untested."}, "notes": ["The slab was started in the crystal's magnetic order, and no other was tried at the face.", "The surface stress is rough: in our test on one face of a metal, it went from 0.8 to 1.9 N/m with the mesh and the thickness.", "The moments are sizes, for each element's outermost atoms, however deep those lie. Each is within a sphere whose radius is about 0.4 of its atom's shortest bond, so a change in that bond at the face changes the value by that alone.", "The cut leaves half of one plane on each side, and a face that ends in a whole plane can have very different values.", "The slab is bare and stoichiometric. A learned potential (PET-OMat) chose its cut and starting positions, from which r²SCAN relaxed it. A reconstruction may have been missed, and no other thickness was tried.", "The remaining notes are on the crystal's structure and ground state.", "r²SCAN puts the magnetic metals Cr, Fe and Co too low in energy beside many of their compounds, so one that has been made can seem unstable, most of all where that element is among its competing phases.", "r²SCAN can give a metal moments that are too large, or that the real one lacks, and can choose the wrong order."], "structure": {"cell": {"a": 2.808, "c": 6.494}, "sites": [["Mn", "1a", 0, 0, 0], ["Co", "1b", 0, 0, 0.5], ["Ga", "2h", 0.5, 0.5, 0.2746]], "relaxed_in": "r²SCAN", "starting_structure": "a calculated one from the Alexandria database", "slab": {"atoms": 16, "thickness_A": 11.2, "surface_cell": {"a": 2.81, "b": 6.49, "gamma": 90.0}}}, "values": {"surface_energy_J_per_m2": 1.76, "work_function_eV": 4.42, "tensile_surface_stress_averaged_over_directions_N_per_m": 0.9, "outer_atoms_move_out_from_slab_middle_A": {"Ga": -0.05}, "moment_within_spheres_of_topmost_atoms_μB": {"Mn": 3.76, "Co": 1.36}, "their_moment_within_spheres_in_the_crystal_μB": {"Mn": 3.32, "Co": 0.7}}, "ground_state": {"method": "r²SCAN", "program": "dft", "energy_above_hull_meV_per_atom": 49, "magnetic_order": "ferrimagnetic"}, "notes_on_the_results": {"notes": ["The cut breaks 21.9 Co–Ga (2.47 Å), 21.9 Mn–Ga (2.67 Å), 11.0 Ga–Ga (2.81 Å), 5.5 Co–Co (2.81 Å) and 5.5 Mn–Mn (2.81 Å) bonds per nm², for the two new faces together.", "Another cut of this face gives 1.83 J/m², as the mean of its two sides.", "Another cut of this face gives 1.71 J/m², as the mean of its two sides."]}, "run_times": {"this_property": ["The learned potential PET-OMat, first guess at the structure, which DFT may not use (4 atoms): 10 s on 4 vCPUs (AMD EPYC).", "The learned potential PET-OMat, screening and relaxations of candidate slabs, 3 runs (at most 96 atoms): from 19 s (1 face) to 88 s (14 faces) on 16 vCPUs (Intel Xeon), summing to 2.3 min.", "r²SCAN relaxation in a fixed cell, 6 runs (spin-polarised, cell with vacuum): from 19 s (8 atoms, 169 k-points, 4 steps) to 69 s (20 atoms, 65 k-points, 7 steps) on 16 vCPUs (AMD EPYC), summing to 4.5 min.", "r²SCAN single point, 6 runs (spin-polarised): from 23 s (8 atoms, 2,000 k-points) to 60 s (16 atoms, 180 k-points, cell with vacuum) on 16 vCPUs (AMD EPYC), summing to 4.8 min.", "r²SCAN single point, 4 runs (spin-polarised): from 35 s (4 atoms, 4,000 k-points) to 89 s (4 atoms, 4,340 k-points) on 4 vCPUs (AMD EPYC), summing to 3.9 min.", "Together these used 3.3 vCPU-hours.", "These runs were for 6 cuts of its faces together."]}}